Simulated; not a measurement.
{"formula": "Y3In", "space_group": "Immm", "property": "orbital make-up of the electronic states", "method": {"name": "r²SCAN, with Löwdin's projections of the states", "program": "our DFT code", "known_error": "In our tests on 61 crystals, our DFT code and VASP agreed within 0.05 eV on a centre and 1 point on a share nine times in ten, but another choice of orbitals often changes a share by 10 to 60% of itself, and typically moves a centre by 0.1 eV, or by 0.3 for an early metal's d and 0.7 for a metal's p."}, "notes": ["Our DFT code projects the states on free atoms' orbitals, made orthogonal by Löwdin's method, and our own script averages over energy, so counts and shares are approximate.", "A shell's centre is the mean energy of the middle 80% of its filled states, over all its element's atoms, and its marks are the means around their 10% and 90% points. Its count includes its share of the bonds, so a formally empty shell has one too.", "Energies are from the Fermi level, and states are counted down to −17 eV. A shell may have gaps between its marks, so its centre is a mean and needn't be a level. Weight in a distant band can pull a mark far out, and the centre too.", "Densities of states are of both spins, and are converged to about 5%, except beside narrow peaks and in dips. Those at the Fermi level are averaged over about 0.1 eV, so beside a steep edge they take in its tail.", "The rest of the states lies in shells that aren't named, such as most elements' outer s, or in no orbital, as between the atoms. Most metals' empty p shells aren't projected on, so their neighbours' counts and shares take in part of that weight.", "The d shell of Y is wide enough to take in part of the neighbours' states, so its weight in the filled states and at the Fermi level can be too high.", "These states are calculated without spin–orbit coupling, which would split In 5p."], "caution": "The crystal's structure or ground state is in some doubt; see the notes after the results.", "structure": {"cell": {"a": 3.916, "b": 5.318, "c": 11.483}, "sites": [["Y", "2a", 0, 0, 0], ["Y", "4j", 0.5, 0, 0.2796], ["In", "2c", 0.5, 0.5, 0]], "relaxed_in": "r²SCAN", "starting_structure": "a calculated one from the Alexandria database"}, "values": {"filled_shells": {"Y 4d": {"electrons_per_atom": 2.0, "centre_eV": -1.17, "lower_mark_eV": -3.4, "upper_mark_eV": -0.3}, "In 5s": {"electrons_per_atom": 1.2, "centre_eV": -5.76, "lower_mark_eV": -6.6, "upper_mark_eV": -3.6}, "In 5p": {"electrons_per_atom": 2.5, "centre_eV": -1.85, "lower_mark_eV": -3.4, "upper_mark_eV": -0.5}}, "states_at_the_fermi_level_per_eV_per_atom": 0.84, "mean_states_per_eV_per_atom_in_ranges_from_the_fermi_level": {"−1.5 to 0 eV": 0.95, "−0.3 to 0 eV": 0.68, "0 to 0.3 eV": 0.91, "0 to 1.5 eV": 1.07}, "shares_at_the_fermi_level_percent": {"Y 4d": 80, "In 5p": 11, "the rest": 9}, "states_at_the_fermi_level_per_eV_per_atom_of_its_element": {"Y 4d": 0.9, "In 5s": 0.007, "In 5p": 0.37}}, "ground_state": {"method": "r²SCAN", "program": "our DFT code", "energy_above_hull_meV_per_atom": 45, "magnetic_order": "none"}, "notes_on_the_results": {"notes": ["Within 1.5 eV of the Fermi level the density of states, per eV and atom and averaged over about 0.1 eV, is highest (1.92) at the upper end of that range. Within 1.5 eV of the Fermi level it is lowest (0.64) at −0.20 eV.", "The remaining notes are on the crystal's structure and ground state.", "Another structure of this formula, one from the Materials Project in space group P6_3/mmc, lies 25 meV per atom below the crystal."]}, "run_times": {"this_property": ["Our DFT code, r²SCAN single point with density of states (4 atoms, 10×10×10 k-mesh, 18×18×18 k-mesh for the density of states): 26 s on 16 vCPUs (Intel Xeon)."]}}